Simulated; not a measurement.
{"material": "amorphous SiO₂/largely crystalline HfO₂ with an oxide layer of 50% Ho and 50% Lu", "family": "dipole layers between amorphous silica and largely crystalline hafnia", "design": {"dopant": "Lu", "codopant": "Ho", "share": 50}, "added_cations_1e14_per_cm2": {"Ho": 3.63, "Lu": 3.63}, "method": "Learned potentials made this structure. NEP89 quenched the two films, and PET-MAD relaxed them, and then, with every mass set to 25 u, melted the middle of the stack at 5000 K, held it at 3200 K for 4.5 ps, cooled it to 1400 K in 9 ps and then to 100 K, and relaxed it. r²SCAN in our DFT code at 500 eV (PAW, Γ point, dipole correction) then relaxed it for up to 12 steps, towards 0.12 eV/Å. Atoms tagged 0 stayed where the potentials put them, and those tagged 2 moved as one body. The undoped stacks' and crystalline oxides' values were calculated beforehand in our DFT code, with the same PAW files. A threshold shift is the vacuum step of a blank, which is the same stack with a layer of HfO₂, less this stack's. The learned potential is poor for open 4f shells, so it melted Y in place of Ho, and only the DFT relaxation tells the two apart. There Ho is trivalent, with its 4f electrons held in the core, so their levels are left out of the gap.", "check_against_measurements": "This method missed its check: for six elements, differences between mean shifts were 0.32 V off, where 0.25 was allowed and predicting no change gives 0.44. That supports a large change's direction, and not its size. The other quantities are unchecked. No measured shift was compared for Ho. No measured shift was compared for Lu.", "limits": "There is no silicon channel, gate metal or fixed charge, and the layer was put at the interface by hand. The potentials have no explicit long-range electrostatics. PET-MAD's energies favour large dipoles more than r²SCAN's do, so it probably exaggerates differences between layers. The slab's free faces can set its gap. The melt's height is fixed by an assumed volume for each oxide, which the added thickness mostly repeats.", "note": "This is one small glass. Its step scatters from glass to glass by 0.6 to 1.2 V, depending on the layer, so only the mean of many is a prediction. A state's shares are as our DFT code divides it among the atoms, and another division would give other shares.", "caution": "Some of these results are doubtful; see the notes after them.", "zero_of_the_shifts": "The blank only adds HfO₂ to HfO₂, which should shift nothing, yet its vacuum step lies 0.26 ± 0.05 V from that of the stack with no layer, for an unknown cause. So the zero of these shifts is unsure by about that much, and those from the blank were mostly more negative than the measured ones. This layer's mean shift is negative from the blank and positive from the stack with no layer, so the calculation doesn't show which way it moves a threshold.", "threshold_shift_of_all_cells_V": {"mean": -0.219, "standard_error": 0.072, "cells": 128, "mean_from_the_stack_with_no_layer": 0.046}, "r2SCAN": {"vacuum_step_hafnia_less_silica_eV": -1.711, "slab_gap_eV": 4.086, "highest_filled_state_shares": {"O": 0.88, "Si": 0.02, "Hf": 0.0, "Ho": 0.01, "Lu": 0.09}, "lowest_empty_state_shares": {"O": 0.4, "Si": 0.0, "Hf": 0.6, "Ho": 0.0, "Lu": 0.0}, "threshold_shift_V": 0.071, "largest_force_left_eV_per_angstrom": 0.101, "dopants": {"Ho": {"effective_coordination_number": 6.02, "oxygen_bond_angstrom": 2.291, "share_of_its_oxygens_on_Si": 0.53, "share_of_its_oxygens_on_Hf": 0.37}, "Lu": {"effective_coordination_number": 4.58, "oxygen_bond_angstrom": 2.161, "share_of_its_oxygens_on_Si": 0.56, "share_of_its_oxygens_on_Hf": 0.31}}, "Si_O_Si_bridges": 42, "oxygens_on_one_Si": 12, "O_O_bonds": 0}, "HSE06_on_that_structure": {"vacuum_step_hafnia_less_silica_eV": -1.845, "slab_gap_eV": 5.187}, "structure_from_the_learned_potentials": {"cell_angstrom": [10.5, 10.5, 29.0], "elements": "O O Si O Si O Si O O O O Si O Si O O Si O O O O O O Si O O O O Si O O O Si Si Si O O Si O O Si O Si O O Si Si O O Si O Si Si O Si Si O O O O O O O O O O O Si O O Si Si O O Hf Hf O O O Hf Hf O O O O Hf Hf O Hf O Hf Hf O O O O O O O Hf Hf O O O O O O O O O Hf Hf O O O Hf Hf O O Hf O Hf O O O O Hf O Hf Hf O Hf Hf O O O O O Hf O Hf O O O O O Ho Ho Ho O O Lu Ho O O O O Lu O O Lu O O Lu", "tags": "00001100111011010101000000110000100001011011001110101111010001100100101011122122111212212221211121221111211112211212122221222111222112221212122111111111111111111111", "positions_angstrom": [[2.664, 7.051, 7.639], [5.564, 3.476, 8.11], [6.219, 0.589, 7.14], [2.446, 10.055, 9.05], [2.555, 5.107, 13.37], [8.035, 10.265, 10.272], [6.163, 3.412, 6.609], [1.375, 8.033, 5.606], [5.434, 5.553, 11.738], [7.393, 6.682, 10.463], [7.03, 6.616, 13.313], [8.824, 4.387, 7.428], [2.877, 6.062, 12.058], [4.676, 1.887, 11.501], [7.292, 1.156, 8.252], [0.202, 5.237, 11.574], [5.41, 6.345, 6.116], [4.139, 7.088, 9.98], [6.736, 7.254, 5.807], [0.144, 10.021, 10.304], [0.376, 8.959, 7.857], [8.032, 5.595, 8.107], [9.531, 3.603, 8.668], [0.558, 3.048, 8.69], [3.46, 4.846, 8.688], [6.916, 9.828, 6.405], [3.95, 4.851, 14.199], [5.737, 1.009, 10.548], [0.179, 8.973, 6.259], [4.008, 6.889, 5.422], [3.392, 2.081, 8.71], [5.607, 4.732, 5.792], [0.699, 3.743, 11.668], [7.649, 8.38, 6.598], [3.836, 6.4, 8.566], [9.908, 4.815, 6.287], [5.872, 1.86, 6.143], [9.302, 9.975, 11.187], [5.21, 6.528, 7.715], [1.746, 8.038, 10.147], [8.376, 2.981, 12.179], [7.77, 8.082, 8.208], [4.283, 6.679, 11.544], [9.792, 7.159, 9.608], [9.162, 8.438, 5.96], [3.307, 0.58, 8.088], [8.321, 6.865, 9.119], [5.713, 6.677, 15.981], [9.969, 2.891, 12.264], [0.934, 4.253, 6.181], [1.944, 3.733, 12.745], [4.21, 3.451, 8.974], [7.217, 1.119, 9.913], [3.461, 0.866, 11.72], [1.075, 9.172, 9.249], [8.788, 9.44, 13.474], [0.987, 2.714, 5.56], [4.479, 3.258, 10.587], [1.383, 4.032, 7.711], [1.86, 5.415, 5.548], [4.829, 0.07, 7.836], [1.101, 3.074, 10.21], [7.932, 2.307, 10.755], [2.594, 0.757, 6.633], [7.766, 3.491, 6.628], [9.025, 8.529, 12.012], [0.278, 0.039, 5.752], [2.464, 6.873, 6.019], [4.591, 8.091, 12.281], [0.528, 1.597, 7.941], [7.039, 5.965, 11.835], [1.073, 1.298, 6.412], [2.312, 3.369, 19.809], [2.023, 7.553, 16.892], [8.628, 5.045, 19.413], [2.474, 8.578, 23.157], [1.003, 8.581, 21.764], [1.468, 8.68, 12.737], [8.974, 8.589, 21.557], [2.476, 1.576, 23.157], [8.74, 8.571, 19.394], [10.016, 1.724, 17.851], [10.226, 8.554, 17.958], [1.328, 10.329, 23.578], [10.086, 3.316, 19.936], [2.475, 5.074, 23.155], [10.391, 3.327, 22.042], [7.286, 8.578, 17.814], [7.728, 5.079, 23.141], [3.773, 6.827, 23.527], [5.138, 6.828, 22.052], [3.512, 1.619, 19.414], [3.771, 10.327, 23.532], [4.755, 1.495, 17.896], [10.148, 10.398, 19.833], [1.435, 10.142, 16.083], [8.974, 1.578, 21.559], [4.813, 10.308, 19.887], [1.006, 5.077, 21.758], [5.135, 10.328, 22.054], [3.5, 5.024, 19.434], [7.558, 3.27, 19.525], [7.627, 6.82, 19.568], [10.11, 6.844, 19.934], [3.72, 8.582, 21.571], [7.265, 5.034, 17.808], [7.586, 10.306, 19.641], [4.841, 3.299, 19.776], [4.698, 5.076, 17.812], [6.25, 8.579, 21.758], [5.139, 3.327, 22.051], [0.859, 3.342, 18.381], [5.506, 10.245, 15.962], [6.252, 1.576, 21.765], [3.619, 8.255, 14.976], [10.393, 6.828, 22.04], [3.59, 8.455, 19.557], [9.025, 6.831, 23.51], [6.582, 10.326, 23.576], [7.727, 8.58, 23.143], [8.978, 5.08, 21.556], [6.156, 10.312, 18.111], [1.328, 3.328, 23.578], [9.023, 10.331, 23.52], [3.724, 1.575, 21.571], [2.013, 1.695, 17.996], [0.681, 10.5, 17.887], [2.43, 9.89, 18.779], [7.729, 1.577, 23.147], [10.39, 10.331, 22.044], [3.772, 3.324, 23.527], [6.185, 6.775, 18.004], [8.672, 1.553, 19.402], [6.252, 5.079, 21.757], [6.583, 3.332, 23.572], [1.33, 6.826, 23.573], [7.296, 1.472, 17.749], [9.022, 3.33, 23.512], [0.807, 6.719, 18.245], [3.724, 5.074, 21.571], [6.141, 3.254, 17.896], [1.006, 1.579, 21.762], [6.584, 6.83, 23.571], [10.079, 5.06, 17.972], [7.253, 9.818, 13.855], [2.089, 4.963, 17.793], [1.186, 8.257, 14.799], [5.765, 8.194, 14.4], [6.08, 4.308, 14.005], [2.338, 6.838, 19.585], [1.704, 5.983, 14.443], [6.368, 1.262, 14.61], [3.487, 6.088, 16.056], [6.073, 3.104, 15.822], [5.263, 2.308, 12.986], [9.361, 0.267, 12.618], [9.581, 8.734, 14.631], [0.319, 7.228, 11.466], [4.914, 6.762, 19.85], [7.754, 2.553, 13.605], [2.977, 9.378, 11.526], [7.745, 4.518, 12.082], [4.702, 8.508, 17.902], [3.472, 9.646, 16.499]]}, "structure_after_r2SCAN": {"cell_angstrom": [10.5, 10.5, 29.0], "elements": "O O Si O Si O Si O O O O Si O Si O O Si O O O O O O Si O O O O Si O O O Si Si Si O O Si O O Si O Si O O Si Si O O Si O Si Si O Si Si O O O O O O O O O O O Si O O Si Si O O Hf Hf O O O Hf Hf O O O O Hf Hf O Hf O Hf Hf O O O O O O O Hf Hf O O O O O O O O O Hf Hf O O O Hf Hf O O Hf O Hf O O O O Hf O Hf Hf O Hf Hf O O O O O Hf O Hf O O O O O Ho Ho Ho O O Lu Ho O O O O Lu O O Lu O O Lu", "tags": "00001100111011010101000000110000100001011011001110101111010001100100101011122122111212212221211121221111211112211212122221222111222112221212122111111111111111111111", "positions_angstrom": [[2.664, 7.051, 7.639], [5.564, 3.476, 8.11], [6.219, 0.589, 7.14], [2.446, 10.055, 9.05], [2.573, 4.936, 13.26], [8.056, 10.228, 10.26], [6.163, 3.412, 6.609], [1.375, 8.033, 5.606], [5.474, 5.49, 11.737], [7.395, 6.641, 10.438], [7.127, 6.585, 13.258], [8.824, 4.387, 7.428], [2.905, 5.923, 11.975], [4.676, 1.821, 11.452], [7.292, 1.156, 8.252], [0.207, 5.119, 11.584], [5.41, 6.345, 6.116], [4.158, 7.078, 9.986], [6.736, 7.254, 5.807], [0.172, 9.995, 10.298], [0.376, 8.959, 7.857], [8.032, 5.595, 8.107], [9.531, 3.603, 8.668], [0.558, 3.048, 8.69], [3.46, 4.846, 8.688], [6.916, 9.828, 6.405], [3.96, 4.676, 14.075], [5.73, 0.948, 10.494], [0.179, 8.973, 6.259], [4.008, 6.889, 5.422], [3.392, 2.081, 8.71], [5.607, 4.732, 5.792], [0.689, 3.617, 11.649], [7.649, 8.38, 6.598], [3.836, 6.4, 8.566], [9.908, 4.815, 6.287], [5.872, 1.86, 6.143], [9.326, 9.908, 11.163], [5.21, 6.528, 7.715], [1.759, 7.988, 10.078], [8.376, 2.922, 12.173], [7.77, 8.082, 8.208], [4.312, 6.594, 11.527], [9.808, 7.083, 9.545], [9.162, 8.438, 5.96], [3.307, 0.58, 8.088], [8.315, 6.853, 9.099], [5.731, 6.257, 15.683], [9.969, 2.762, 12.251], [0.934, 4.253, 6.181], [1.957, 3.558, 12.682], [4.21, 3.451, 8.974], [7.224, 1.071, 9.899], [3.477, 0.779, 11.681], [1.092, 9.162, 9.232], [8.794, 9.25, 13.395], [0.987, 2.714, 5.56], [4.476, 3.222, 10.583], [1.383, 4.032, 7.711], [1.86, 5.415, 5.548], [4.829, 0.07, 7.836], [1.109, 2.996, 10.194], [7.92, 2.255, 10.758], [2.594, 0.757, 6.633], [7.766, 3.491, 6.628], [9.057, 8.421, 11.905], [0.278, 0.039, 5.752], [2.464, 6.873, 6.019], [4.606, 7.992, 12.292], [0.528, 1.597, 7.941], [7.083, 5.903, 11.81], [1.073, 1.298, 6.412], [2.199, 2.964, 19.466], [2.021, 7.32, 16.799], [8.562, 4.651, 19.099], [2.378, 8.164, 22.828], [0.908, 8.167, 21.434], [1.492, 8.53, 12.671], [8.879, 8.176, 21.227], [2.38, 1.162, 22.827], [8.663, 8.181, 19.073], [9.909, 1.316, 17.534], [10.148, 8.169, 17.658], [1.233, 9.916, 23.248], [10.004, 2.916, 19.594], [2.38, 4.66, 22.825], [10.296, 2.914, 21.712], [7.21, 8.189, 17.509], [7.633, 4.666, 22.812], [3.678, 6.413, 23.198], [5.042, 6.415, 21.722], [3.359, 1.171, 19.088], [3.676, 9.914, 23.203], [4.606, 1.027, 17.584], [10.064, 10.003, 19.524], [1.402, 9.832, 15.833], [8.879, 1.165, 21.23], [4.753, 9.876, 19.58], [0.911, 4.663, 21.429], [5.04, 9.915, 21.724], [3.384, 4.625, 19.134], [7.471, 2.888, 19.276], [7.547, 6.433, 19.275], [10.016, 6.43, 19.61], [3.625, 8.169, 21.242], [7.175, 4.638, 17.549], [7.524, 9.914, 19.342], [4.727, 2.89, 19.454], [4.618, 4.748, 17.551], [6.155, 8.166, 21.428], [5.044, 2.914, 21.721], [0.769, 2.968, 18.022], [5.516, 9.934, 15.7], [6.157, 1.163, 21.435], [3.609, 7.992, 14.857], [10.298, 6.415, 21.71], [3.462, 8.048, 19.218], [8.93, 6.418, 23.18], [6.487, 9.913, 23.246], [7.632, 8.166, 22.813], [8.883, 4.667, 21.227], [6.089, 9.92, 17.853], [1.232, 2.915, 23.248], [8.928, 9.918, 23.19], [3.629, 1.162, 21.241], [1.912, 1.336, 17.625], [0.593, 10.133, 17.609], [2.355, 9.638, 18.596], [7.634, 1.164, 22.818], [10.294, 9.918, 21.715], [3.677, 2.91, 23.197], [6.12, 6.387, 17.75], [8.587, 1.178, 19.095], [6.157, 4.666, 21.427], [6.488, 2.918, 23.243], [1.235, 6.412, 23.243], [7.175, 1.118, 17.491], [8.927, 2.916, 23.183], [0.732, 6.33, 17.96], [3.629, 4.661, 21.241], [6.026, 2.893, 17.693], [0.911, 1.166, 21.433], [6.489, 6.417, 23.241], [9.984, 4.676, 17.636], [7.258, 9.634, 13.72], [2.005, 4.621, 17.491], [1.154, 7.986, 14.672], [5.777, 8.026, 14.322], [6.1, 4.265, 14.038], [2.223, 6.427, 19.356], [1.702, 5.774, 14.349], [6.384, 1.104, 14.45], [3.474, 5.908, 15.874], [5.95, 2.85, 15.67], [5.301, 2.214, 12.914], [9.386, 0.126, 12.63], [9.566, 8.492, 14.532], [0.34, 7.109, 11.369], [4.817, 6.396, 19.543], [7.769, 2.51, 13.608], [2.998, 9.281, 11.468], [7.778, 4.457, 12.064], [4.616, 8.132, 17.581], [3.454, 9.49, 16.274]]}, "notes_on_the_results": {"known_limit": "Where our DFT code holds a lanthanide's 4f shell in the core, it uses pslibrary's PAW files with an added f projector. That projector was set by agreement with VASP, so a repeat in VASP isn't wholly independent. "}, "run_times": ["melt and quench of 2 cells with the learned potential PET-MAD, 64 runs (164 atoms): 3,390 to 8,119 s each on 4 vCPUs (AMD EPYC).", "r²SCAN relaxation in our DFT code, 128 runs (164 atoms): 139 to 1,400 s each on 16 vCPUs (AMD EPYC, Intel Xeon).", "HSE06 single point in our DFT code, 4 runs (164 atoms): 642 to 1,086 s each on 16 vCPUs (AMD EPYC, Intel Xeon)."]}